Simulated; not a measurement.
{"formula": "CoPt3", "space_group": "Pm-3m", "property": "Bader charges", "method": {"name": "r²SCAN, with Bader's analysis of the density", "program": "our DFT code", "known_error": "In our tests on over 100 crystals, our DFT code's and VASP's mean charges of an element differed by 0.01 e in the median, and by about 0.3 e at most, in perchlorates, where our DFT code's match a calculation with all the electrons."}, "notes": ["A Bader charge is not an oxidation state: in a salt it's usually smaller, and in an alloy it also counts how the atoms share the space.", "Our own script averages the atoms' charges, and gives any maximum of the density on a bond between two like atoms of a non-metal or metalloid to those atoms.", "Electrons between the atoms, as in an electride, count as an atom's unless the density has a maximum there.", "The values leave out spin–orbit coupling.", "The remaining notes are on the crystal's structure and ground state.", "r²SCAN can give a metal moments that are too large, or that the real one lacks, and can choose the wrong order."], "caution": "The crystal's structure or ground state is in some doubt; see the notes after the results.", "structure": {"cell": {"a": 3.871}, "sites": [["Co", "1a", 0, 0, 0], ["Pt", "3c", 0, 0.5, 0.5]], "relaxed_in": "r²SCAN", "starting_structure": "a measured one from the Crystallography Open Database"}, "values": {"mean_charges_e": {"Co": 0.79, "Pt": -0.26}, "mean_basin_volumes_Å3": {"Co": 9.7, "Pt": 16.1}}, "ground_state": {"method": "r²SCAN", "program": "our DFT code", "energy_above_hull_meV_per_atom": 0, "magnetic_order": "ferromagnetic"}, "notes_on_the_results": {"notes": ["The remaining notes are on the crystal's structure and ground state.", "Learned potentials relaxed some other structures of this formula and put them higher, and DFT didn't calculate them, so one may still be lower."]}, "run_times": {"this_property": ["Our DFT code, r²SCAN single point with Bader charges (4 atoms, 3,456 k-points, spin-polarised): 50 s on 4 vCPUs (Intel Xeon)."]}}